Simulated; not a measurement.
{"formula": "La5Cu5O13", "space_group": "P4/m", "property": "orbital make-up of the electronic states", "method": {"name": "r²SCAN, with Löwdin's projections of the states", "program": "our DFT code", "known_error": "In our tests on 61 crystals, our DFT code and VASP agreed within 0.05 eV on a centre and 1 point on a share nine times in ten, but another choice of orbitals often changes a share by 10 to 60% of itself, and typically moves a centre by 0.1 eV, or by 0.3 for an early metal's d and 0.7 for a metal's p."}, "notes": ["Our DFT code projects the states on free atoms' orbitals, made orthogonal by Löwdin's method, and our own script averages over energy, so counts and shares are approximate.", "A shell's centre is the mean energy of the middle 80% of its filled states, over all its element's atoms, and its marks are the means around their 10% and 90% points. Its count includes its share of the bonds, so a formally empty shell has one too.", "What a shell has below the lowest energy that is counted, as in the 2s bands of N, O and F, is left out, so its count can be short.", "Energies are from the Fermi level, and states are counted down to −12 eV. A shell may have gaps between its marks, so its centre is a mean and needn't be a level. Weight in a distant band can pull a mark far out, and the centre too.", "Densities of states are of both spins, and are converged to about 5%, except beside narrow peaks and in dips. Those at the Fermi level are averaged over about 0.1 eV, so beside a steep edge they take in its tail.", "The rest of the states lies in shells that aren't named, such as most elements' outer s, or in no orbital, as between the atoms. Most metals' empty p shells aren't projected on, so their neighbours' counts and shares take in part of that weight.", "The d shell of La is wide enough to take in part of the neighbours' states, so its weight in the filled states and at the Fermi level can be too high.", "The f shell of La is empty in the free atom, so its count is mixed in from other states, and its weight in the filled states and at the Fermi level depends much on the projection.", "The remaining notes are on the crystal's structure and ground state.", "Without a U, r²SCAN can turn an insulating oxide or halide with moments into a metal.", "r²SCAN can give a metal moments that are too large, or that the real one lacks, and can choose the wrong order."], "values": {"filled_shells": {"La 5d": {"electrons_per_atom": 1.2, "centre_eV": -3.95, "lower_mark_eV": -5.9, "upper_mark_eV": -1.9}, "La 4f": {"electrons_per_atom": 0.2, "centre_eV": -2.88, "lower_mark_eV": -5.3, "upper_mark_eV": -1.5}, "Cu 3d": {"electrons_per_atom": 9.2, "centre_eV": -3.1, "lower_mark_eV": -5.5, "upper_mark_eV": -1.4}, "O 2p": {"electrons_per_atom": 4.9, "centre_eV": -3.62, "lower_mark_eV": -6.0, "upper_mark_eV": -1.5}}, "states_at_the_fermi_level_per_eV_per_atom": 0.11, "mean_states_per_eV_per_atom_in_ranges_from_the_fermi_level": {"−1.5 to 0 eV": 0.33, "−0.3 to 0 eV": 0.13, "0 to 0.3 eV": 0.089, "0 to 1.5 eV": 0.15}, "shares_at_the_fermi_level_percent": {"O 2p": 48, "Cu 3d": 43, "La 5d": 1, "La 4f": 1, "the rest": 6}, "states_at_the_fermi_level_per_eV_per_atom_of_its_element": {"La 5d": 0.007, "La 4f": 0.005, "Cu 3d": 0.22, "O 2p": 0.095}}, "structure": {"cell": {"a": 8.507, "c": 3.868}, "sites": [["La", "1a", 0, 0, 0], ["La", "4j", 0.2219, 0.3661, 0], ["Cu", "1d", 0.5, 0.5, 0.5], ["Cu", "4k", 0.0793, 0.6692, 0.5], ["O", "1c", 0.5, 0.5, 0], ["O", "4j", 0.0778, 0.6733, 0], ["O", "4k", 0.1055, 0.2085, 0.5], ["O", "4k", 0.2674, 0.5493, 0.5]], "relaxed_in": "r²SCAN", "starting_structure": "a calculated one from the Materials Project"}, "ground_state": {"method": "r²SCAN", "program": "our DFT code", "energy_above_hull_meV_per_atom": 18, "magnetic_order": "antiferromagnetic"}, "notes_on_the_results": {"notes": ["Within 1.5 eV of the Fermi level the density of states, per eV and atom and averaged over about 0.1 eV, is highest (1.36) at the lower end of that range. Within 1.5 eV of the Fermi level it is lowest (0.016) at +0.75 eV.", "The remaining notes are on the crystal's structure and ground state.", "The crystal's relaxation began in space group P2/m with 23 atoms in the primitive cell, and ended within 0.03 Å of the higher symmetry of space group P4/m."]}, "run_times": {"this_property": ["Our DFT code, r²SCAN single point with density of states (46 atoms, 80 k-points, 576-point k-mesh for the density of states, spin-polarised): 6.1 min on 16 vCPUs (AMD EPYC)."]}}